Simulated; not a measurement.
{"formula": "ZnO", "space_group": "P6_3mc", "property": "phonon spectrum", "method": {"name": "harmonic phonons by finite displacements in r²SCAN", "program": "The DFT code for the forces and phonopy 4.13 for the dynamical matrices, with our own scripts for the force constants, their interpolation and the sums", "known_error": "In our tests of r²SCAN on insulators without moments, the highest optical frequency at Γ, without any longitudinal shift, was typically 1.3% from the measured one (91 crystals) and the entropy at 298 K 1.2% (62), with nine in ten within about 6 and 4%, but one soft polar mode was 30% too low. Those tests had phonopy's usual interpolation, and not this one, which hasn't been tested against measurement. It's least sure for the softest sound waves, which it can make too stiff or too soft, and so for the displacements, above all in layers, chains or molecules."}, "notes": ["The force constants are from frozen waves at 8 distinct wavevectors, on a superlattice that is at least 11 Å across.", "The LO–TO splitting is from Born charges and ε∞ found by perturbation theory with r²SCAN.", "The sums over the modes are given whether or not the crystal survives to each temperature, and leave out anharmonicity and thermal expansion.", "An instability between the calculated wavevectors could be missed, as could a weak one to a uniform strain.", "The Debye temperature is that of a Debye spectrum with the same mean frequency, and can lie far from the usual one, which rests on the sound waves.", "The remaining notes are on the crystal's structure and ground state.", "A crystal with this formula and space group has been made, but this one began from another, predicted structure, and needn't have the same arrangement of atoms.", "The gap of an oxide of Zn, Cd, In or tetravalent Sn in r²SCAN is often half the real one."], "structure": {"cell": {"a": 3.223, "c": 20.989}, "sites": [["Zn", "2a", 0, 0, 0], ["Zn", "2b", "1/3", "2/3", 0.1251], ["Zn", "2b", "1/3", "2/3", 0.3749], ["Zn", "2b", "1/3", "2/3", 0.7501], ["O", "2a", 0, 0, 0.094], ["O", "2b", "1/3", "2/3", 0.2191], ["O", "2b", "1/3", "2/3", 0.469], ["O", "2b", "1/3", "2/3", 0.8439]], "relaxed_in": "r²SCAN", "starting_structure": "a calculated one from the Open Quantum Materials Database"}, "values": {"has_imaginary_modes": false, "highest_frequency_cm-1": 563, "optical_frequencies_at_gamma_cm-1": [38, 38, 38, 38, 66, 66, 67, 67, 81, 81, 83, 83, 88, 88, 102, 102, 187, 188, 243, 244, 263, 388, 392, 392, 397, 397, 399, 399, 411, 411, 413, 413, 424, 424, 425, 425, 429, 429, 551, 552, 554, 557, 559, 560, 563], "frequencies_at_zone_boundary_cm-1": {"A": [20, 20, 20, 20, 52, 52, 54, 54, 54, 54, 76, 76, 76, 76, 86, 86, 86, 86, 148, 148, 220, 220, 258, 258, 394, 394, 394, 394, 405, 405, 405, 405, 419, 419, 419, 419, 428, 428, 428, 428, 551, 551, 555, 555, 559, 559, 563, 563], "M": [86, 94, 96, 96, 102, 113, 114, 120, 125, 126, 128, 130, 134, 140, 148, 155, 243, 244, 255, 255, 256, 257, 266, 266, 430, 431, 437, 438, 442, 453, 454, 454, 466, 468, 469, 474, 475, 478, 483, 489, 539, 540, 542, 544, 546, 547, 551, 552], "L": [89, 89, 98, 98, 105, 105, 120, 120, 122, 122, 128, 128, 140, 140, 150, 150, 245, 245, 250, 250, 261, 261, 265, 265, 432, 432, 435, 435, 445, 445, 461, 461, 462, 462, 473, 473, 476, 476, 486, 486, 540, 540, 542, 542, 547, 547, 551, 551]}, "dispersion_cm-1": {"(ζ, 0, 0)": {"ζ = 0": [0, 0, 0, 38, 38, 38, 38, 66, 66, 67, 67, 81, 81, 83, 83, 88, 88, 102, 102, 187, 188, 243, 244, 263, 388, 392, 397, 397, 399, 399, 411, 411, 413, 413, 424, 424, 425, 425, 429, 429, 551, 552, 554, 557, 559, 560, 561, 563], "ζ = 1/4*": [66, 66, 76, 78, 81, 90, 96, 97, 110, 110, 114, 116, 119, 148, 150, 161, 165, 186, 187, 212, 214, 236, 236, 245, 409, 420, 422, 424, 425, 425, 436, 438, 448, 450, 450, 452, 457, 476, 478, 491, 532, 539, 540, 550, 552, 557, 558, 560], "ζ = 1/2": [86, 94, 96, 96, 102, 113, 114, 120, 125, 126, 128, 130, 134, 140, 148, 155, 243, 244, 255, 255, 256, 257, 266, 266, 430, 431, 437, 438, 442, 453, 454, 454, 466, 468, 469, 474, 475, 478, 483, 489, 539, 540, 542, 544, 546, 547, 551, 552]}, "(ζ, ζ, 0)": {"ζ = 0": [0, 0, 0, 38, 38, 38, 38, 66, 66, 67, 67, 81, 81, 83, 83, 88, 88, 102, 102, 187, 188, 243, 244, 263, 388, 392, 397, 397, 399, 399, 411, 411, 413, 413, 424, 424, 425, 425, 429, 429, 551, 552, 554, 557, 559, 560, 561, 563], "ζ = 1/3": [108, 108, 116, 117, 117, 120, 132, 132, 152, 160, 162, 162, 169, 169, 172, 176, 238, 238, 244, 244, 245, 245, 249, 249, 449, 449, 453, 455, 456, 456, 463, 463, 489, 496, 501, 501, 509, 509, 510, 517, 522, 522, 526, 529, 529, 529, 530, 530], "ζ = 1/2": [86, 94, 96, 96, 102, 113, 114, 120, 125, 126, 128, 130, 134, 140, 148, 155, 243, 244, 255, 255, 256, 257, 266, 266, 430, 431, 437, 438, 442, 453, 454, 454, 466, 468, 469, 474, 475, 478, 483, 489, 539, 540, 542, 544, 546, 547, 551, 552]}, "(0, 0, ζ)": {"ζ = 0": [0, 0, 0, 38, 38, 38, 38, 66, 66, 67, 67, 81, 81, 83, 83, 88, 88, 102, 102, 187, 188, 243, 244, 263, 392, 392, 397, 397, 399, 399, 411, 411, 413, 413, 424, 424, 425, 425, 429, 429, 551, 552, 554, 557, 557, 559, 562, 563], "ζ = 1/4*": [10, 10, 26, 29, 29, 46, 46, 60, 60, 71, 71, 77, 79, 79, 85, 85, 87, 87, 125, 168, 205, 233, 252, 261, 392, 392, 395, 395, 401, 401, 408, 408, 416, 416, 422, 422, 427, 427, 429, 429, 551, 552, 554, 556, 558, 559, 562, 563], "ζ = 1/2": [20, 20, 20, 20, 52, 52, 54, 54, 54, 54, 76, 76, 76, 76, 86, 86, 86, 86, 148, 148, 220, 220, 258, 258, 394, 394, 394, 394, 405, 405, 405, 405, 419, 419, 419, 419, 428, 428, 428, 428, 551, 551, 555, 555, 559, 559, 563, 563]}}, "density_of_states": {"bin_width_cm-1": 40, "percent_of_modes": [0, 3, 15, 14, 4, 5, 9, 0, 0, 0, 10, 17, 6, 16, 1]}, "mean_frequency_cm-1": 319, "mean_frequency_by_element_cm-1": {"Zn": 184, "O": 453}, "debye_temperature_of_the_mean_frequency_K": 611, "widest_gap_cm-1": 122, "branch_groups": [{"branches": 24, "range_cm-1": [0, 266], "kinetic_energy_percent": {"Zn": 91}}, {"branches": 24, "range_cm-1": [388, 563], "kinetic_energy_percent": {"O": 91}}], "zero_point_energy_meV_per_atom": 59.3, "vibrational_free_energy_meV_per_atom": {"50 K": 59, "100 K": 57, "200 K": 46, "298 K": 27, "600 K": -68, "1000 K": -251}, "vibrational_entropy_J_per_K_mol_atoms": {"50 K": 1.8, "100 K": 6.2, "200 K": 14.8, "298 K": 22.1, "600 K": 37.5, "1000 K": 49.7}, "isochoric_heat_capacity_J_per_K_mol_atoms": {"50 K": 4.0, "100 K": 9.1, "200 K": 16.1, "298 K": 19.9, "600 K": 23.5, "1000 K": 24.4}, "isochoric_specific_heat_at_298_K_J_per_g_K": 0.489, "mean_on_site_force_constant_N_per_m": {"Zn": 176, "O": 206}, "rms_displacement_along_one_axis_at_298_K_Å": {"Zn": 0.088, "O": 0.085}, "rms_displacement_along_one_axis_at_0_K_Å": {"Zn": 0.043, "O": 0.054}, "rms_displacement_by_axis_at_298_K_Å": {"Zn": {"c": 0.089, "perpendicular to c": 0.087}, "O": {"c": 0.086, "perpendicular to c": 0.084}}}, "measured": ["Measured on ZnO (zincite, P63mc): Debye temperature 410 K (from elastic constants).", "Measured on ZnO (wurtzite, P63mc): Debye temperature 416 K (calorimetric, low-temperature limit).", "Measured on ZnO (wurtzite, P63mc): Debye temperature 415.8 K (single crystal, 293 K, from elastic constants, ultrasonic pulse).", "Measured on ZnO (zincite, P63mc): heat capacity 20.12 J/(K·mol of atoms) (298 K).", "Measured on ZnO (hexagonal, P63mc): heat capacity 40.2 J/(mol K) (single crystal).", "Measured on ZnO (zincite, P63mc): standard entropy 43.64 J/(mol K) (298 K).", "Measured on ZnO (zincite, P63mc): standard entropy 43.9 J/(mol K), or 21.9 J/(K·mol of atoms) (298 K)."], "ground_state": {"method": "r²SCAN", "program": "dft", "energy_above_hull_meV_per_atom": 7, "magnetic_order": "none"}, "notes_on_the_results": {"notes": ["For the interpolation, each force constant, apart from the dipoles' part, which is summed by Ewald's method, is shared among its pair's periodic images, with weights that fall as the seventh power of their distance, and the shares are then adjusted to meet Born and Huang's conditions of rotational invariance and zero stress. That leaves the modes at the superlattice's own wavevectors as they were calculated.", "The optical frequencies at Γ are without the shift of the longitudinal modes, which takes none above the highest.", "The zone's boundary is listed only where a wave doubles the cell. The softest mode there has 81% of its kinetic energy on Zn and 19% on O, and moves the atoms mostly perpendicular to c.", "The dispersion's lines are in the reciprocal axes of the conventional cell, and run from Γ up to the wave that doubles the primitive cell. A point with * is interpolated, which is least sure for the lowest branches, and can make a real mode imaginary, or an imaginary one real. At ζ = 0 the longitudinal modes have their shift for that direction.", "The remaining notes are on the crystal's structure and ground state.", "The crystal lies 7 meV per atom above another structure of this formula, a measured one (COD 2300450) in space group P6_3mc too but with its atoms arranged differently."]}, "run_times": {"this_property": ["r²SCAN single point (16 atoms, 216 k-points): 24 s on 4 vCPUs (AMD EPYC).", "r²SCAN single point, 92 runs: from 14 s (16 atoms, 216 k-points) to 2.5 min (96 atoms, 36 k-points) on 16 vCPUs (AMD EPYC), summing to 90 min.", "r²SCAN DFPT permittivity and Born charges with their ground state (16 atoms, 200 k-points, further k-points of its own for the field's response): 43 s on 16 vCPUs (AMD EPYC).", "phonopy, phonon spectrum and thermal properties from given force constants (16 atoms): 4 s on 4 vCPUs (AMD EPYC).", "phonopy, phonon spectrum and thermal properties from given force constants (16 atoms): 22 s on 1 vCPU (Intel Xeon).", "phonopy, phonon density of states from given force constants (16 atoms): 8 s on 1 vCPU (Intel Xeon).", "phonopy, phonon dispersion from given force constants (16 atoms): 1 s on 1 vCPU (Intel Xeon).", "Together these used 24 vCPU-hours."]}}